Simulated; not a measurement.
{"formula": "Ag2MnAuCl6", "space_group": "P1", "property": "relaxed structure and formation energy", "method": {"name": "r²SCAN+U+rVV10 (U = 1.7 eV on Mn)", "program": "dft", "known_error": "On oxides and halides with a U in our tests, it missed measured formation enthalpies by 0.03 eV per atom and volumes by 2% on average. Its competing phases and elements may have used any of our builds. Put on one zero, their energies agreed within 0.13 meV per atom in nine of ten, but about one magnetic run in fifty ended in another state."}, "notes": ["The values with spin–orbit coupling rest on a further run, with no atom moved and the spins started along c. All the others leave it out.", "The hull is built from a list of measured and predicted phases of these elements, in the same method. Most of those were relaxed by a learned potential and then loosely by DFT, which in a few left the potential's cell as it was.", "The energies of the metals with a U, and of O₂, F₂ and Cl₂, each have a shift that is fitted to measured formation enthalpies.", "A label such as Ag1 counts that element's sites, in the structure's order.", "The formation energy is relative to fcc Ag, Mn's fitted energy, fcc Au and Cl₂'s fitted energy.", "Our list of phases has no other structure of this formula, so none was compared.", "r²SCAN+U+rVV10 can choose the wrong magnetic order, or give one to a crystal that really has none."], "caution": "Some of these results are doubtful; see the notes after them.", "structure": {"cell": {"a": 6.864, "b": 6.514, "c": 6.802, "alpha": 73.2, "beta": 62.98, "gamma": 60.03}, "sites": [["Ag", "1a", 0, 0, 0], ["Ag", "1a", 0.2856, 0.6265, 0.452], ["Mn", "1a", -0.0639, 0.3047, 0.4883], ["Au", "1a", 0.4668, 0.8001, 0.9881], ["Cl", "1a", -0.0296, 0.6599, 0.2754], ["Cl", "1a", 0.1326, 0.3007, 0.7157], ["Cl", "1a", 0.3796, 0.0463, 0.2298], ["Cl", "1a", 0.5139, 0.5552, 0.768], ["Cl", "1a", 0.715, 0.3131, 0.2868], ["Cl", "1a", 0.8975, -0.06, 0.7059]], "relaxed_in": "r²SCAN+U+rVV10 (U = 1.7 eV on Mn)", "before_relaxation": {"source": "a calculated one from the Alexandria database", "space_group": "P1", "cell": {"a": 6.809, "b": 6.889, "c": 6.924, "alpha": 77.84, "beta": 64.78, "gamma": 60.79}, "sites": [["Ag", "1a", 0, 0, 0], ["Ag", "1a", 0.3881, 0.6745, 0.3802], ["Mn", "1a", 0.0298, 0.3441, 0.442], ["Au", "1a", 0.5223, 0.8397, 0.9278], ["Cl", "1a", 0.0947, 0.6344, 0.239], ["Cl", "1a", 0.2081, 0.3556, 0.642], ["Cl", "1a", 0.4935, 0.0557, 0.1614], ["Cl", "1a", 0.5783, 0.6053, 0.6951], ["Cl", "1a", 0.8455, 0.3369, 0.231], ["Cl", "1a", 0.9925, 0.0319, 0.6244]]}}, "values": {"formation_energy_eV_per_atom": -0.78, "energy_above_hull_meV_per_atom": 75, "band_gap_eV": 0.0, "states_at_fermi_level_per_eV_per_atom": 0.15, "unenhanced_sommerfeld_coefficient_mJ_per_K2_per_mol_of_atoms": 0.34, "density_g_per_cm3": 4.83, "volume_Å3_per_atom": 23.4, "magnetic_order": "ferromagnetic", "kind_of_order_is_decided_in_this_method": true, "net_moment_μB_per_formula_unit": 4.01, "formation_energy_with_spin_orbit_eV_per_atom": -0.775, "band_gap_with_spin_orbit_eV": 0.0, "states_at_fermi_level_with_spin_orbit_per_eV_per_atom": 0.16, "dimensions_of_bonding": 3, "is_polar": true, "nearest_neighbours_Å": {"Au–Cl": 2.3, "Mn–Cl": 2.41, "Ag–Cl": 2.48}, "neighbours": {"Ag1": "5 Cl (4 at 2.48 to 2.58 and 1 at 3.27 Å) and 1 Au at 2.76 Å [2 more Cl at 3.69 to 3.75 Å]", "Ag2": "6 Cl at 2.53 to 3.01 Å and 1 Au at 2.93 Å [AgCl₆ octahedron, uneven bonds, angles 76 to 113°]", "Mn": "6 Cl at 2.41 to 2.63 Å [MnCl₆ octahedron, angles 85 to 99°]", "Au": "3 Cl (1 at 2.30, 1 at 2.31 and 1 at 3.13 Å, the nearest two 174° apart) and 2 Ag at 2.76 and 2.93 Å [AuCl₃, flat, with angles of 83, 103 and 174°; 1 more Cl at 3.33 Å]", "Cl1": "1 Mn at 2.41 Å and 2 Ag at 2.48 and 2.81 Å", "Cl2 and Cl5": "1 Mn at 2.44 to 2.46 Å and 2 Ag at 2.53 to 2.67 Å", "Cl3": "1 Au at 2.30 Å, 1 Mn at 2.63 Å and 1 Ag at 2.94 Å", "Cl4": "1 Au at 2.31 Å, 1 Mn at 2.60 Å (Au–Cl–Mn 122°) and 2 Ag at 3.01 and 3.27 Å", "Cl6": "1 Mn at 2.48 Å, 2 Ag at 2.58 Å and 1 Au at 3.13 Å"}, "shortest_distances_of_other_pairs_Å": {"Ag–Mn": 3.57, "Ag–Ag": 3.95}, "lowest_mixture_of_other_formulas": [{"formula": "AgAuCl4", "space_group": "C2/c", "share_of_atoms": 0.4, "formation_energy_eV_per_atom": -0.5, "structure_is_from": "the Materials Project"}, {"formula": "MnCl2", "space_group": "R-3m", "share_of_atoms": 0.3, "formation_energy_eV_per_atom": -1.635, "structure_is_from": "the Materials Project"}, {"formula": "AgCl", "space_group": "Fm-3m", "share_of_atoms": 0.267, "formation_energy_eV_per_atom": -0.617, "structure_is_from": "the Materials Project"}, {"formula": "Au", "share_of_atoms": 0.033}], "energy_above_that_mixture_meV_per_atom": 75}, "notes_on_the_results": {"notes": ["DFT reaches this structure both by itself and after a learned potential has taken the relaxation's first steps. No distortion of lower symmetry was looked for, except any that an order of spins or orbitals brings, so the crystal may be unstable against one.", "The states at the Fermi level are averaged over about 0.1 eV. Its bands overlap so little that this average may be what gives it most of them, so they and the Sommerfeld coefficient are only rough.", "The crystal's relaxation moved far from the starting structure.", "Through its 5 Cl, Ag1 shares edges with 1 Ag and 1 Mn, and corners with 3 Ag (Ag–Cl–Ag 96 to 173°), 3 Mn and 2 Au. Through its 6 Cl, Ag2 shares edges with 1 Ag and 3 Mn, and corners with 3 Ag (Ag–Cl–Ag 96 to 173°) and 3 Au. Through its 6 Cl, Mn shares edges with 4 Ag, and corners with 3 Ag and 3 Au. Through its 3 Cl, Au shares corners with 5 Ag and 3 Mn.", "Occupations of the d shells' natural orbitals, out of 1 for each spin, with U = 1.7 eV on Mn: Mn, majority 1.00 × 3, 0.99, 0.91 and minority 0.13, 0.10, 0.04, 0.03 × 2.", "The electrons with a U may settle in several states, and this is the lowest that a search found in this cell.", "It has no gap, as the valence and conduction bands overlap, by at least 0.10 eV.", "With spin–orbit coupling it has no gap, as the valence and conduction bands, of both spins together, overlap by at least 0.07 eV. Without it there is none, as they overlap by at least 0.10 eV. The two overlaps come from different k-points, so a change in them needn't all be the coupling's.", "The crystal comes out as a metal with its U, which suits insulators: a U favours moments, and an order of charges or orbitals that would open a gap can be missed."]}, "run_times": {"relaxation_and_ground_state": ["The learned potential PET-OMat, first guess at the structure, which DFT may not use (10 atoms): 9 s on 4 vCPUs (AMD EPYC).", "r²SCAN+U+rVV10 single point, 4 runs (10 atoms, spin-polarised): from 17 s (3×3×3 k-mesh, light settings) to 47 s (36 k-points) on 4 vCPUs (Intel Xeon), summing to 1.9 min.", "r²SCAN+U+rVV10 single point, 26 runs (spin-polarised): from 12 s (10 atoms, 48 k-points) to 1.9 min (20 atoms, 224 k-points) on 16 vCPUs (Intel Xeon), summing to 14 min.", "r²SCAN+U+rVV10 search for the lowest filling of the orbitals, 3 runs (10 atoms, spin-polarised, light settings): from 29 s (12 k-points) to 32 s (18 k-points) on 4 vCPUs (Intel Xeon), summing to 90 s.", "r²SCAN+U+rVV10 relaxation, 5 runs (spin-polarised): from 17 s (10 atoms, 4×4×4 k-mesh, 2 steps) to 6.0 min (20 atoms, 224 k-points, 6 steps) on 16 vCPUs (Intel Xeon), summing to 10 min.", "r²SCAN+U+rVV10 single point with band energies, 4 runs (10 atoms, 448 k-points, spin-polarised): from 64 s (bands at 15 k-points) to 2.2 min (bands at 484 k-points) on 16 vCPUs (Intel Xeon), summing to 6.5 min.", "r²SCAN+U+rVV10 single point with density of states (10 atoms, 100 k-points, 800-point k-mesh for the density of states, spin-polarised): 58 s on 16 vCPUs (Intel Xeon).", "r²SCAN+U+rVV10+SOC single point with density of states (10 atoms, 100 k-points, 800-point k-mesh for the density of states): 12 min on 16 vCPUs (Intel Xeon).", "r²SCAN+U+rVV10+SOC single point with band energies (10 atoms, 100 k-points, bands at 23 k-points): 76 s on 16 vCPUs (Intel Xeon).", "Together these used 12 vCPU-hours."]}}